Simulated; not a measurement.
{"property": "XPS core-level shifts at a defect", "host": "wurtzite GaN", "formula": "GaN", "space_group": "P6_3mc", "defect": "S on a site of N next to Sc on a site of Ga", "symbol": "S_N–Sc_Ga(+1)", "charge": 1, "series": ["Core-level shifts of S in wurtzite GaN", "Core-level shifts of Sc in wurtzite GaN", "Core-level shifts of the host's atoms around a guest on a site of N next to Sc on a site of Ga in wurtzite GaN"], "method": "Every value is calculated by DFT, and not measured, in the plane-wave PAW program VASP 6.6.1. The cell has 156 sites, on a lattice from r²SCAN in our DFT code, with one mean-value k-point, a cutoff of 410 eV, a finer grid for the density than usual and the PAW files Ga_d_GW, N, S_GW and Sc_sv. The start is the lowest state of this charge in an earlier search of many sites, shapes and spins, in r²SCAN and HSE06. Its relaxation is in the meta-GGA r²SCAN, as a closed shell. That state's bonds, charges and core levels are used to choose at most three atoms, within 5.5 Å of the defect. On that structure, r²SCAN, the screened hybrid HSE06 and the GGA PBEsol give each one's binding energy as the difference of two total energies (ΔSCF), without and with a whole core hole. Its electron leaves the cell, the valence electrons relax, and the atoms and the other core electrons are held. The hole has no spin, and there is no spin–orbit coupling. Such an energy holds a constant of the PAW file, so only its shift is given, from a reference in the same supercell. Our own code aligns each cell with the perfect one by its far atoms' core levels, and takes out the potential of a charged defect's images, as Kumagai and Oba's point charges (Phys. Rev. B 89, 195205) in the crystal's calculated static permittivity. Bader charges are from critic2, with the smooth valence density summed in the whole density's basins, so they can differ from all-electron ones. The warm-ups start from neutral atoms' density, which in a charged cell draws a harmless warning from VASP's mixer (BRMIX).", "definitions": "A positive shift is to a higher binding energy. It's that between two peaks of one sample, with one Fermi level, in the limit of few defects. A defect that moves the Fermi level also moves all the peaks together, which isn't counted. A charged defect's own potential is counted, with no screening by free carriers or by a nearby defect of the other sign. The initial-state part is from the Kohn–Sham core level in the ground state, and the screening part is the rest, which is negative where the electrons screen the hole better than at the reference. The final state is the one that an SCF with a closed shell reached, and there are no satellites, widths or intensities. Few atoms lie beside a dilute defect, so a shift doesn't show that its peak could be seen. A small v is a vacancy.", "lab_check": "This method missed its lab check, whose mark was a mean miss of 25%. On 36 shifts of a host's atom with one or two known bonds changed, r²SCAN's mean miss was 0.63 eV, or 56% of the measured shifts' mean size (59% in HSE06 and 52% in PBEsol). Of the 34 that were measured at 0.3 eV or more, it gave 33 the right sign and 1 almost no shift, but it gave the smaller shift of Si–H in silicon the wrong sign. All are lines of O, C, Si, Ge or As, so no metal's line was checked, and none was measured at a lone defect in a bulk crystal. They are of the same bond at a surface, at an interface or in a film, where its strain, screening and charge differ. Our shift was too large in 13 of the 14 where our defect was charged (mostly O–H), and too small in 15 of the 22 where it was neutral. On 6 shifts between two forms of a guest, mostly in heavily doped or implanted samples, r²SCAN's mean miss was 2.55 eV (89%), with every sign right. Most of that miss is from two shifts in SiO₂ between forms of opposite charge, which it made about 2.5 times too large.", "known_error": "In our tests in r²SCAN, a cell about twice as large moved 35 shifts at 16 charged defects by a mean 0.02 eV (1.5% of their mean size) and at most 0.08, and 12 shifts at 6 neutral ones by a mean 0.04 eV (6%) and at most 0.15, at a deep defect in silicon. A cutoff of 600 eV with harder PAW files for the light elements moved 20 shifts by a mean 0.01 eV (0.7%). Like atoms' core levels in the perfect cells differ by up to 0.04 eV, and mostly by under 0.01, so a shift of under 0.1 eV means little. Searching 61 defects again, with three times the random moves, found a lower state at 7 of their 183 stable charges (4%).", "notes": ["In our tests on a few gas molecules, the frozen core of this PAW file for S made S 2p shifts about 6% larger than all-electron ΔSCF's in PySCF."], "lines": [{"line": "S 2p", "atom": "S1", "which": "the defect's own S", "neighbours_in_r²SCAN": "3 Ga at 2.25 to 2.26 Å and 1 Sc at 2.48 Å", "Bader_charge_in_r²SCAN_e": -1.06, "against": "the line of S_N(+1) in the same crystal", "shift_eV": {"r²SCAN": -0.25, "HSE06": -0.24, "PBEsol": -0.24}, "agreement_between_methods": "The three methods agree on the sign. They span 0.01 eV, or 4% of their mean size.", "parts_in_r²SCAN_eV": {"initial_state": -0.28, "screening": 0.03}, "alignment_and_images_included_in_r²SCAN_eV": -0.01, "reference_sites_in_r²SCAN": [{"neighbours": "4 Ga at 2.25 to 2.27 Å", "Bader_charge_e": -1.02}]}, {"line": "Sc 2p", "atom": "Sc2", "which": "the defect's own Sc", "neighbours_in_r²SCAN": "4 N at 2.03 to 2.44 Å and 1 S at 2.48 Å", "Bader_charge_in_r²SCAN_e": 1.84, "against": "the line of Sc_Ga(0) in the same crystal", "shift_eV": {"r²SCAN": 0.38, "HSE06": 0.39, "PBEsol": 0.34}, "agreement_between_methods": "The three methods agree on the sign. They span 0.05 eV, or 14% of their mean size.", "parts_in_r²SCAN_eV": {"initial_state": 0.48, "screening": -0.1}, "alignment_and_images_included_in_r²SCAN_eV": 0.38, "reference_sites_in_r²SCAN": [{"neighbours": "4 N at 2.06 to 2.07 Å", "Bader_charge_e": 1.87}]}, {"line": "Ga 2p", "atom": "Ga6", "which": "the Ga whose bonds the defect changes most, or one of several such, which is on or near a site of its own, 2.3 Å from the nearest part of the defect", "neighbours_in_r²SCAN": "3 N at 1.91 to 1.92 Å and 1 S at 2.25 Å", "Bader_charge_in_r²SCAN_e": 1.55, "against": "the line of Ga in the perfect crystal", "shift_eV": {"r²SCAN": 0.67, "HSE06": 0.68, "PBEsol": 0.65}, "agreement_between_methods": "The three methods agree on the sign. They span 0.03 eV, or 5% of their mean size.", "parts_in_r²SCAN_eV": {"initial_state": 0.79, "screening": -0.12}, "alignment_and_images_included_in_r²SCAN_eV": 0.38, "reference_sites_in_r²SCAN": [{"neighbours": "4 N at 1.95 Å", "Bader_charge_e": 1.61}]}], "structure_in_r²SCAN": {"shape": "One S lies on a 4-fold site of N, with 3 Ga at 2.25 to 2.26 Å and 1 Sc at 2.48 Å. One Sc lies 0.64 Å from a 4-fold site of Ga, with 4 N at 2.03 to 2.44 Å and 1 S at 2.48 Å. Those two atoms are 2.48 Å apart.", "largest_force_eV_per_Å": 0.03, "triplet_above_the_closed_shell_at_this_structure_and_k_point_eV": 3.18, "nearest_and_most_shifted_atoms": {"columns": "atom, x, y and z (Å from the defect's middle), Bader charge (e), and initial-state shift (eV; Ga 2p, N 1s, S 2p and Sc 2p) from its own site in the perfect crystal, or for one of the defect's own atoms from its reference", "rows": ["S1 0.000 -0.001 1.238 -1.06 -0.28", "Sc2 0.000 0.001 -1.238 +1.84 +0.48", "N3 0.000 -2.031 -1.309 -1.66 -0.17", "N4 1.764 1.012 -1.307 -1.66 -0.19", "N5 -1.763 1.014 -1.309 -1.65 -0.18", "Ga6 -1.814 1.043 2.072 +1.55 +0.79", "Ga7 -0.005 -2.096 2.071 +1.55 +0.78", "Ga8 1.814 1.043 2.079 +1.55 +0.78", "N9 0.003 0.002 -3.675 -1.66 +0.84", "Ga10 0.003 -1.962 -3.255 +1.59 +0.47", "Ga11 1.706 0.981 -3.253 +1.59 +0.47", "Ga12 -1.704 0.980 -3.255 +1.59 +0.48", "N13 1.626 2.804 1.360 -1.60 +0.41", "N14 1.617 -2.813 1.356 -1.60 +0.41", "N15 -1.622 2.808 1.357 -1.60 +0.42", "N16 -1.627 -2.809 1.354 -1.60 +0.41", "Ga17 -0.001 0.001 -5.722 +1.61 +0.54"]}, "references": {"S_N(+1)": "One S lies on a 4-fold site of N, with 4 Ga at 2.25 to 2.27 Å.", "Sc_Ga(0)": "One Sc lies on a 4-fold site of Ga, with 4 N at 2.06 to 2.07 Å."}, "primitive_cell_Å": ["3.1839 0.0000 0.0000", "-1.5920 2.7574 0.0000", "0.0000 0.0000 5.1846"], "supercell_matrix": [[3, -1, 1], [-2, -3, 2], [1, -2, -2]], "nearest_image_Å": 12.6}, "run_times": ["r²SCAN relaxation in VASP, with core levels and a triplet's single point, 3 runs (156 atoms): 599 to 1,252 s each on 16 vCPUs (AMD EPYC, Intel Xeon).", "r²SCAN relaxation of the perfect cell in VASP, with core levels (156 atoms): 701 s on 16 vCPUs (AMD EPYC).", "r²SCAN single point in VASP, and its Bader charges in critic2, 4 runs (156 atoms): 447 to 605 s each on 16 vCPUs (AMD EPYC, Intel Xeon).", "r²SCAN single points without a core hole and with each, in VASP, from a semilocal warm-up, 5 runs (156 atoms): 970 to 3,603 s each on 16 vCPUs (AMD EPYC, Intel Xeon).", "HSE06 single point without a core hole, in VASP, from a semilocal warm-up, 4 runs (156 atoms): 2,488 to 3,052 s each on 16 vCPUs (AMD EPYC, Intel Xeon).", "HSE06 single point with a core hole, in VASP, from a semilocal warm-up, 7 runs (156 atoms): 1,786 to 3,659 s each on 16 vCPUs (AMD EPYC, Intel Xeon).", "PBEsol single points without a core hole and with each, in VASP, from a semilocal warm-up, 5 runs (156 atoms): 486 to 1,742 s each on 16 vCPUs (AMD EPYC, Intel Xeon).", "PBEsol single point without a core hole, in VASP, from a semilocal warm-up (156 atoms): 181 s on 16 vCPUs (Intel Xeon)."]}